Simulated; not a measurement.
{"material": "amorphous In₂O₃", "defect": "Nb in place of In", "method": "These results are calculated by density functional theory, in the hybrid HSE06 unless a key names another functional. The film is modelled by 6 periodic cells, with no surface, which were chosen from 8 for a low energy and a wide gap. First the learned potential PET-MAD-S 1.6 quenched them from the melt at about 60 K/ps, with springs to keep hot anions from pairing. r²SCAN then aged each by keeping whichever of over 100 local disturbances lowered it, and r²SCAN+rVV10 relaxed it to zero stress. Plain r²SCAN then relaxed its atoms once more. Each site is a random In atom of a cell. The film only relaxes about the defect, and isn't melted or annealed with it, so an impurity that was there during growth may be bonded otherwise. Our plane-wave PAW DFT code relaxed each charge at fixed volume and spin, first in r²SCAN (500 eV) from distorted starts and from the neighbouring charges' structures, and then in HSE06 (450 eV) from the best of those, at the k-point (¼, ¼, ¼), with Γ too for the band edges. Spin–orbit coupling and zero-point motion are left out. Charged cells have Kumagai and Oba's correction, and vertical levels that of Gake et al., both in our own code, with the film's dielectric constants from perturbation theory in r²SCAN, at Γ in one to three of its cells.", "known_error": "In our tests, mostly on vacancies, H and main-group guests in oxides and nitrides, a site's thermodynamic level in HSE06 moved by 0.05 eV in VASP at the same structures (root mean square), by 0.2 in a cell four times as large, and by 0.2 with 60% more starts, which moved a mean of six sites by 0.1. Most hardly moved, and a few by 1 eV or more. Those starts moved HSE06's vertical levels by 0.4 eV, and formation energies in both HSE06 and r²SCAN by 0.2, apart from two sites in Si₃N₄. Where we compared them, HSE06's gaps of such cells lay from about 1.5 eV under measured ones (SiO₂ and AlN) to about 1 over (Nb₂O₅), so whether a level near an edge is in a real film's gap isn't settled.", "check_against_measurements": "In HSE06, eleven vertical levels in amorphous oxides were 0.9 eV from measured absorption, photoemission and detrapping energies (root mean square), which misses our bar of 0.6, though an absorption also has the attraction that these leave out. The error in a change was 1.2 eV, against 2.1 for predicting none. HSE06's thermodynamic levels in two silicate glasses failed against redox potentials in melts: under 80% of pairs were in order, and changes were worse than predicting none. A melt compensates each charge and these cells don't, and the errors follow the defect's charge, by about 1 eV for each unit.", "definitions": "A level is the Fermi level at which two relaxed charges are equal in energy, whatever barrier lies between them. A vertical level keeps the atoms of its first charge, and has no attraction between electron and hole. Each method's edges are its own highest filled and lowest empty levels of the same cell with nothing added. They can be tail states, and they and the film's own traps can lie on the miscoordinated atoms that a fast quench leaves. U is the level at which a charge gains an electron less that at which it loses one. It is given only at sites where every carrier is on or beside the defect, and the spin on the Nb changes in both steps with no bond between anions made or broken, so its mean needn't be the difference of the mean levels. A carrier counts as spread if under about half of it lies in a sphere of 15 atoms' volume. So small a cell can't hold a shallow, hydrogen-like state. A state with no unpaired electron is spin-restricted. Each method has its own state of each charge, which is the lowest that it found, except that one with a spread carrier has to be 0.7 eV lower to count, and one with a carrier trapped elsewhere 0.5 eV. Charges that weren't tried can be lower, as the film itself can trap further carriers. A bond is any contact within 0.45 Å of the covalent radii's sum that no third atom bridges at over 80°. Formation energies have the Fermi level at the method's own valence edge, and exchange atoms with bcc Nb and tetragonal In. They leave out what the glass itself gained, where undoing the defect shows a gain. If the Nb held all the change, its formal valence would be the charge plus 3. An atom's spin or share is that in its Voronoi cell.", "charges_tried": ["+2", "+1", "0", "−1"], "site": "4 of 6", "place_angstrom": [6.61, 1.07, 7.85], "bonds_of_the_In_that_was_there_in_r2scan": "O at 2.07, O at 2.09, O at 2.13, O at 2.30, O at 2.36, O at 2.43 Å", "the_host_cells_atoms_by_number_of_bonds_in_r2scan": {"In": {"5": 16, "6": 25, "7": 1}, "O": {"3": 15, "4": 48}}, "structure_before_relaxing_made_from_the_r2scan_host": {"lattice_angstrom": [[11.065, -0.025, -0.082], [-0.024, 11.405, -0.085], [-0.082, -0.088, 11.053]], "positions_angstrom": {"In1": [8.84, 1.53, 5.08], "In2": [5.05, 3.74, 8.71], "In3": [10.46, 8.5, 9.75], "In4": [7.04, 4.01, 0.15], "In5": [0.55, 2.25, 2.66], "In6": [8.77, 4.31, 2.78], "In7": [9.03, 1.55, -0.04], "In8": [5.13, 9.48, 7.34], "In9": [0.95, 8.67, 1.76], "In10": [2.78, 7.56, 5.02], "In11": [10.3, 5.1, -0.12], "In12": [3.5, 0.3, 2.47], "In13": [4.04, 6.33, 2.35], "In14": [6.45, 11.08, 4.79], "In15": [0.79, 10.84, 4.86], "In16": [10.57, 0.5, 8.07], "In17": [8.68, 9.42, 6.64], "In18": [0.68, 5.56, 2.95], "In19": [6.05, 3.69, 5.42], "In20": [9.14, 5.66, 5.47], "In21": [1.12, 0.3, 11.08], "In22": [3.44, 1.23, 5.98], "In23": [7.94, 6.73, 8.48], "In24": [7.13, 9.77, 10.16], "In25": [9.36, 10.49, 2.14], "In26": [3.61, 3.4, 1.03], "In27": [8.83, 3.24, 8.22], "In28": [1.51, 9.59, 7.67], "In29": [0.26, 3.2, 5.63], "In30": [6.09, 9.17, 1.9], "In31": [4.16, 6.69, 7.74], "In32": [2.34, 1.89, 8.66], "In33": [6.37, 7.32, 4.93], "In34": [6.74, 1.19, 2.37], "In35": [3.03, 4.42, 5.59], "In36": [4.85, 0.81, 10.42], "In37": [8.91, 7.4, 1.44], "In38": [2.28, 6.29, -0.33], "In39": [5.52, 6.6, 10.56], "In40": [0.46, 5.95, 7.73], "In41": [3.27, 9.35, 10.58], "O42": [2.46, 5.11, 1.43], "O43": [6.79, 9.26, 5.71], "O44": [5.92, 10.83, 8.83], "O45": [1.77, 0.32, 7.19], "O46": [2.2, 1.81, 1.49], "O47": [1.46, 8.16, 10.7], "O48": [3.85, 5.66, 9.51], "O49": [8.24, 0.14, 3.56], "O50": [5.25, 4.88, 1.05], "O51": [11.07, 9.81, 3.15], "O52": [3.38, 8.84, 8.47], "O53": [11.06, 6.64, 1.18], "O54": [1.44, 3.82, 3.94], "O55": [8.21, 5.45, 1.16], "O56": [10.47, 10.43, 6.42], "O57": [7.01, 3.02, 7.22], "O58": [8.24, 7.32, 6.39], "O59": [6.63, 5.13, 9.47], "O60": [3.58, 2.87, 10.08], "O61": [9.71, 6.15, 3.46], "O62": [7.8, 11.31, 0.62], "O63": [2.48, 11.9, 4.15], "O64": [3.86, 5.81, 4.33], "O65": [0.76, 5.15, 9.63], "O66": [1.99, 7.34, 3.07], "O67": [10.56, 0.79, 1.21], "O68": [7.02, 8.07, 0.27], "O69": [0.31, 10.41, 9.38], "O70": [11.19, 5.28, 5.73], "O71": [10.65, 3.9, 1.74], "O72": [10.04, 2.18, 6.87], "O73": [2.97, 0.06, 9.98], "O74": [0.15, 7.96, 7.95], "O75": [4.93, 11.21, 6.18], "O76": [8.68, 1.02, 8.98], "O77": [7.92, 2.69, 1.58], "O78": [5.33, 7.76, 3.17], "O79": [5.12, 10.16, 11.28], "O80": [4.01, 7.57, 0.57], "O81": [4.88, 1.68, 1.44], "O82": [0.49, 1.75, 9.63], "O83": [9.27, 5.19, 7.66], "O84": [5.41, 10.93, 2.96], "O85": [4.22, 2.85, 4.88], "O86": [8.98, 3.46, 10.27], "O87": [7.91, 0.17, 6.43], "O88": [4.85, 4.81, 6.9], "O89": [4.44, 1.85, 7.85], "O90": [9.27, 6.75, 10.09], "O91": [8.03, 8.84, 2.69], "O92": [10.06, 9.13, 0.68], "O93": [2.37, 6.24, 6.73], "O94": [9.25, 3.55, 4.64], "O95": [10.9, 1.33, 4.36], "O96": [4.63, 7.86, 6.05], "O97": [5.95, 7.7, 8.6], "O98": [6.3, 2.27, 9.95], "O99": [6.77, 1.96, 4.41], "O100": [7.1, 5.35, 4.65], "O101": [8.53, 9.07, 8.74], "O102": [2.01, 3.03, 6.82], "O103": [2.29, 10.34, 1.26], "O104": [1.96, 9.29, 5.66], "Nb105": [6.61, 1.07, 7.85]}}, "gap_in_hse06_ev": 2.11, "gap_in_r2scan_ev": 1.12, "levels": [{"charges": "+2/+1", "above_valence_edge_in_hse06_ev": null, "below_conduction_edge_in_hse06_ev": null, "notes_on_hse06": ["Here there is no value, as a carrier is spread over the cell at charge +1."]}, {"charges": "+1/0", "above_valence_edge_in_hse06_ev": null, "below_conduction_edge_in_hse06_ev": null, "notes_on_hse06": ["Here there is no value, as a carrier is spread over the cell at charge +1 and 0."]}, {"charges": "0/−1", "above_valence_edge_in_hse06_ev": null, "below_conduction_edge_in_hse06_ev": null, "notes_on_hse06": ["Here there is no value, as a carrier is spread over the cell at charge 0 and −1."]}], "states_in_hse06": [{"charge": "+2", "unpaired_electrons": 0, "lowest_of_the_charges_tried_at_fermi_levels": "throughout the gap", "formation_energy_in_r2scan_ev": -6.33, "correction_included_in_hse06_ev": 0.53, "bonds_of_the_added_Nb": "O at 1.87, O at 1.92, O at 1.97, O at 2.01, O at 2.09, O at 2.15 Å", "unpaired_electrons_tried_in_either_method": [0], "starts": {"HSE06": 2, "r²SCAN": 6}, "largest_force_ev_per_angstrom": 0.028, "relaxed_positions_of_atoms_that_moved_over_0.15_angstrom": {"In14": [6.31, 11.15, 4.82], "In17": [8.75, 9.27, 6.63], "In27": [9.01, 3.36, 8.23], "O44": [6.04, 10.92, 8.74], "O56": [10.2, 10.63, 6.28], "O57": [7.14, 3.04, 7.33], "O61": [9.79, 6.06, 3.55], "O70": [11.17, 5.14, 5.88], "O75": [4.64, 11.01, 6.0], "O87": [7.58, 0.46, 6.58], "O89": [4.9, 1.76, 7.78], "Nb105": [6.73, 1.25, 8.05]}}, {"charge": "+1", "unpaired_electrons": 1, "carriers": "some spread over the cell", "bonds_of_the_added_Nb": "O at 1.87, O at 1.91, O at 1.97, O at 2.01, O at 2.09, O at 2.15 Å", "atoms_with_most_spin": [{"atom": "In26", "spin": 0.02, "from_the_added_atom_angstrom": 5.5, "bonds": "O at 2.08, O at 2.11, O at 2.17, O at 2.18, O at 2.20 Å"}], "unpaired_electrons_tried_in_either_method": [1], "starts": {"HSE06": 3, "r²SCAN": 7}, "largest_force_ev_per_angstrom": 0.03, "relaxed_positions_of_atoms_that_moved_over_0.15_angstrom": {"In14": [6.32, 11.15, 4.82], "In17": [8.76, 9.26, 6.63], "In27": [9.01, 3.37, 8.23], "O44": [6.04, 10.93, 8.74], "O56": [10.19, 10.64, 6.26], "O57": [7.14, 3.05, 7.33], "O70": [11.18, 5.16, 5.85], "O75": [4.63, 11.01, 6.0], "O87": [7.57, 0.48, 6.58], "O89": [4.9, 1.76, 7.77], "Nb105": [6.72, 1.26, 8.05]}}, {"charge": "0", "unpaired_electrons": 0, "carriers": "some spread over the cell", "bonds_of_the_added_Nb": "O at 1.87, O at 1.91, O at 1.97, O at 2.01, O at 2.10, O at 2.14 Å", "other_minima": [{"uncorrected_energy_over_this_in_hse06_ev": 0.06, "unpaired_electrons": 0}, {"uncorrected_energy_over_this_in_hse06_ev": 0.55, "unpaired_electrons": 2}], "unpaired_electrons_tried_in_either_method": [0, 2], "starts": {"HSE06": 5, "r²SCAN": 12}, "largest_force_ev_per_angstrom": 0.037, "relaxed_positions_of_atoms_that_moved_over_0.15_angstrom": {"In14": [6.31, 11.15, 4.83], "In17": [8.76, 9.25, 6.63], "In27": [9.02, 3.36, 8.24], "O44": [6.04, 10.94, 8.74], "O56": [10.19, 10.64, 6.26], "O57": [7.15, 3.05, 7.33], "O70": [11.18, 5.15, 5.86], "O75": [4.63, 11.0, 6.0], "O87": [7.57, 0.48, 6.59], "O89": [4.91, 1.77, 7.77], "Nb105": [6.72, 1.27, 8.06]}}, {"charge": "−1", "unpaired_electrons": 1, "carriers": "some spread over the cell", "bonds_of_the_added_Nb": "O at 1.98, O at 2.04, O at 2.05, O at 2.06, O at 2.30, O at 2.33, O at 2.35 Å", "atoms_with_most_spin": [{"atom": "Nb105", "spin": 0.77}], "other_minima": [{"uncorrected_energy_over_this_in_hse06_ev": 0.07, "unpaired_electrons": 1}], "unpaired_electrons_tried_in_either_method": [1, 3], "starts": {"HSE06": 3, "r²SCAN": 12}, "largest_force_ev_per_angstrom": 0.011, "relaxed_positions_of_atoms_that_moved_over_0.15_angstrom": {"O75": [5.07, 11.32, 6.32], "O87": [7.78, 0.3, 6.57], "O89": [4.6, 1.83, 7.88]}}]}